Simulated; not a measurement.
{"formula": "La2Ni2Rh", "space_group": "Immm", "property": "orbital make-up of the electronic states", "method": {"name": "r²SCAN, with Löwdin's projections of the states", "program": "our DFT code", "known_error": "In our tests on 61 crystals, our DFT code and VASP agreed within 0.05 eV on a centre and 1 point on a share nine times in ten, but another choice of orbitals often changes a share by 10 to 60% of itself, and typically moves a centre by 0.1 eV, or by 0.3 for an early metal's d and 0.7 for a metal's p."}, "notes": ["Our DFT code projects the states on free atoms' orbitals, made orthogonal by Löwdin's method, and our own script averages over energy, so counts and shares are approximate.", "A shell's centre is the mean energy of the middle 80% of its filled states, over all its element's atoms, and its marks are the means around their 10% and 90% points. Its count includes its share of the bonds, so a formally empty shell has one too.", "Energies are from the Fermi level, and states are counted down to −12 eV, or −17 for La 5d. A shell may have gaps between its marks, so its centre is a mean and needn't be a level. Weight in a distant band can pull a mark far out, and the centre too.", "Densities of states are of both spins, and are converged to about 5%, except beside narrow peaks and in dips. Those at the Fermi level are averaged over about 0.1 eV, so beside a steep edge they take in its tail.", "The rest of the states lies in shells that aren't named, such as most elements' outer s, or in no orbital, as between the atoms. Most metals' empty p shells aren't projected on, so their neighbours' counts and shares take in part of that weight.", "The d shell of La is wide enough to take in part of the neighbours' states, so its weight in the filled states and at the Fermi level can be too high.", "The f shell of La is empty in the free atom, so its count is mixed in from other states, and its weight in the filled states and at the Fermi level depends much on the projection."], "structure": {"cell": {"a": 4.661, "b": 4.921, "c": 8.523}, "sites": [["La", "4i", 0, 0, 0.3058], ["Ni", "4g", 0, 0.2452, 0], ["Rh", "2b", 0, 0.5, 0.5]], "relaxed_in": "r²SCAN", "starting_structure": "a calculated one from the Alexandria database"}, "values": {"filled_shells": {"La 5d": {"electrons_per_atom": 2.4, "centre_eV": -2.4, "lower_mark_eV": -4.2, "upper_mark_eV": -0.5}, "La 4f": {"electrons_per_atom": 0.2, "centre_eV": -1.79, "lower_mark_eV": -3.3, "upper_mark_eV": -0.4}, "Ni 3d": {"electrons_per_atom": 8.8, "centre_eV": -1.76, "lower_mark_eV": -3.0, "upper_mark_eV": -0.8}, "Rh 4d": {"electrons_per_atom": 8.3, "centre_eV": -2.46, "lower_mark_eV": -3.7, "upper_mark_eV": -1.0}}, "states_at_the_fermi_level_per_eV_per_atom": 0.85, "mean_states_per_eV_per_atom_in_ranges_from_the_fermi_level": {"−1.5 to 0 eV": 1.37, "−0.3 to 0 eV": 0.84, "0 to 0.3 eV": 0.73, "0 to 1.5 eV": 0.78}, "shares_at_the_fermi_level_percent": {"Ni 3d": 34, "La 5d": 33, "Rh 4d": 14, "La 4f": 4, "the rest": 15}, "states_at_the_fermi_level_per_eV_per_atom_of_its_element": {"La 5d": 0.7, "La 4f": 0.085, "Ni 3d": 0.72, "Rh 4d": 0.6}}, "ground_state": {"method": "r²SCAN", "program": "our DFT code", "energy_above_hull_meV_per_atom": 51, "magnetic_order": "none"}, "notes_on_the_results": {"notes": ["Within 1.5 eV of the Fermi level the density of states, per eV and atom and averaged over about 0.1 eV, is highest (2.80) at the lower end of that range. Within 1.5 eV of the Fermi level it is lowest (0.45) at −0.45 eV."]}, "run_times": {"this_property": ["Our DFT code, r²SCAN single point with density of states (5 atoms, 9×9×9 k-mesh, 16×16×16 k-mesh for the density of states): 16 s on 16 vCPUs (AMD EPYC)."]}}